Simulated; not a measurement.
{"formula": "Pt6Si5", "space_group": "P2_1/m", "property": "phonon spectrum", "method": {"name": "harmonic phonons by finite displacements in r²SCAN", "program": "The DFT code for the forces and phonopy 4.13 for the interpolation, with our own scripts for the force constants and sums", "known_error": "In our tests on crystals that r²SCAN makes metals without moments, the entropy at 298 K was typically 2% from the measured one and at worst 13% too low (13 crystals), the highest optical frequency at Γ, without any longitudinal shift, typically 4% and at worst 14% (14), and the zone's boundary wasn't tested."}, "notes": ["The force constants are from frozen waves at 8 distinct wavevectors, on a superlattice that is at least 7 Å across. The softest waves were calculated again with more k-points.", "The electrons are smeared by 0.15 eV, which weakens any anomaly that comes from the Fermi surface.", "On a superlattice under 10 Å across the displacements may be off by 5% or more, since it has few of the long waves on which they rest.", "The sums over the modes are given whether or not the crystal survives to each temperature, and leave out anharmonicity, thermal expansion and the electrons' part.", "The k-points can move a metal's low modes far: in our tests a denser mesh raised one by half in one metal, and made a large imaginary one real in another.", "An instability that the Fermi surface causes between the calculated wavevectors could be missed, as could a weak one to a uniform strain.", "The Debye temperature is that of a Debye spectrum with the same mean frequency, and can lie far from the usual one, which rests on the sound waves.", "The dispersion's lines are in the reciprocal axes of the conventional cell, and run from Γ up to the wave that doubles the primitive cell. A point with * is interpolated, which is least sure for the lowest branches, and can make a real mode imaginary. On a superlattice under 10 Å across, a low mode with * can be off by half or more, as one was in our test of HfVGe.", "Wavevectors q are in the reciprocal axes of the conventional cell.", "The values leave out spin–orbit coupling."], "structure": {"cell": {"a": 6.187, "b": 3.522, "c": 15.468, "beta": 93.44}, "sites": [["Pt", "2e", 0.0078, 0.25, 0.2816], ["Pt", "2e", 0.1978, 0.25, 0.9987], ["Pt", "2e", 0.2805, 0.25, 0.8218], ["Pt", "2e", 0.3409, 0.25, 0.1737], ["Pt", "2e", 0.5285, 0.25, 0.577], ["Pt", "2e", 0.8517, 0.25, 0.4479], ["Si", "2e", 0.2221, 0.25, 0.4265], ["Si", "2e", 0.2314, 0.25, 0.6649], ["Si", "2e", 0.5648, 0.25, 0.9356], ["Si", "2e", 0.6845, 0.25, 0.7206], ["Si", "2e", 0.9458, 0.25, 0.1198]], "relaxed_in": "r²SCAN", "starting_structure": "a calculated one from the Materials Project"}, "values": {"has_imaginary_modes": false, "highest_frequency_cm-1": 475, "optical_frequencies_at_gamma_cm-1": [44, 45, 46, 47, 59, 68, 68, 73, 73, 75, 80, 83, 85, 89, 95, 101, 104, 108, 110, 110, 114, 114, 118, 123, 133, 134, 146, 152, 156, 161, 166, 173, 174, 182, 184, 213, 241, 253, 264, 268, 277, 282, 284, 285, 291, 292, 298, 303, 308, 312, 319, 336, 340, 341, 342, 386, 387, 396, 402, 426, 438, 449, 474], "frequencies_at_zone_boundary_cm-1": {"q = (0, 1/2, 1/2)": [21, 21, 66, 66, 70, 70, 75, 75, 84, 84, 89, 89, 94, 94, 102, 102, 104, 104, 112, 112, 113, 113, 117, 117, 121, 121, 133, 133, 134, 134, 141, 141, 159, 159, 170, 170, 172, 172, 202, 202, 256, 256, 268, 268, 274, 274, 312, 312, 324, 324, 329, 329, 345, 345, 360, 360, 368, 368, 388, 388, 398, 398, 427, 427, 432, 432], "q = (0, 0, 1/2)": [24, 25, 26, 26, 51, 53, 55, 59, 60, 64, 67, 73, 75, 79, 80, 83, 85, 93, 102, 106, 108, 110, 110, 110, 115, 123, 128, 130, 139, 142, 148, 162, 164, 164, 171, 176, 178, 185, 222, 240, 255, 264, 268, 276, 282, 284, 285, 291, 291, 298, 302, 308, 312, 321, 336, 340, 341, 342, 387, 388, 394, 402, 426, 437, 451, 474], "q = (0, 1/2, 0)": [27, 27, 65, 65, 72, 72, 75, 75, 84, 84, 92, 92, 95, 95, 103, 103, 104, 104, 111, 111, 112, 112, 116, 116, 122, 122, 130, 130, 136, 136, 142, 142, 159, 159, 170, 170, 172, 172, 202, 202, 256, 256, 268, 268, 274, 274, 312, 312, 325, 325, 329, 329, 346, 346, 360, 360, 368, 368, 388, 388, 398, 398, 427, 427, 432, 432], "q = (1/2, 1/2, 0)": [29, 29, 64, 64, 68, 68, 74, 74, 76, 76, 80, 80, 85, 85, 89, 89, 99, 99, 108, 108, 117, 117, 122, 122, 124, 124, 133, 133, 136, 136, 153, 153, 164, 164, 170, 170, 173, 173, 202, 202, 256, 256, 266, 266, 272, 272, 309, 309, 324, 324, 327, 327, 351, 351, 361, 361, 366, 366, 395, 395, 401, 401, 421, 421, 441, 441], "q = (1/2, 1/2, 1/2)": [29, 29, 64, 64, 64, 64, 74, 74, 78, 78, 79, 79, 87, 87, 90, 90, 103, 103, 109, 109, 110, 110, 120, 120, 128, 128, 132, 132, 138, 138, 152, 152, 164, 164, 169, 169, 173, 173, 202, 202, 257, 257, 267, 267, 271, 271, 309, 309, 324, 324, 327, 327, 353, 353, 357, 357, 369, 369, 393, 393, 402, 402, 421, 421, 441, 441], "q = (1/2, 0, 0)": [48, 54, 55, 56, 58, 62, 63, 63, 67, 71, 72, 75, 76, 82, 85, 95, 98, 99, 104, 107, 108, 108, 108, 109, 113, 122, 127, 131, 134, 141, 142, 146, 161, 165, 172, 173, 189, 192, 232, 236, 260, 266, 266, 280, 281, 281, 282, 285, 294, 301, 303, 304, 309, 316, 343, 344, 350, 361, 364, 396, 398, 406, 428, 433, 459, 474], "q = (1/2, 0, 1/2)": [48, 54, 55, 56, 60, 61, 61, 65, 67, 71, 72, 74, 75, 82, 89, 94, 95, 97, 104, 108, 108, 108, 108, 110, 113, 121, 126, 129, 133, 143, 146, 146, 159, 167, 170, 176, 190, 190, 230, 237, 263, 266, 266, 280, 280, 280, 281, 285, 295, 299, 300, 309, 310, 313, 343, 344, 350, 360, 364, 395, 398, 406, 428, 433, 459, 473]}, "dispersion_cm-1": {"(ζ, 0, 0)": {"ζ = 0": [0, 0, 0, 44, 45, 46, 47, 59, 68, 68, 73, 73, 75, 80, 83, 85, 89, 95, 101, 104, 107, 110, 110, 114, 114, 118, 123, 133, 134, 146, 152, 156, 161, 166, 173, 174, 182, 184, 213, 241, 253, 264, 268, 277, 282, 284, 285, 291, 292, 298, 303, 308, 312, 319, 336, 340, 341, 342, 386, 387, 396, 402, 426, 438, 449, 474], "ζ = 1/4*": [31, 32, 47, 53, 54, 56, 57, 63, 68, 70, 71, 75, 76, 82, 83, 88, 89, 91, 104, 105, 108, 108, 109, 110, 119, 120, 126, 130, 134, 143, 149, 153, 160, 164, 173, 174, 183, 189, 222, 239, 258, 264, 268, 279, 281, 283, 284, 285, 293, 299, 305, 308, 312, 316, 340, 342, 343, 350, 374, 392, 395, 406, 429, 434, 454, 474], "ζ = 1/2": [48, 54, 55, 56, 58, 62, 63, 63, 67, 71, 72, 75, 76, 82, 85, 95, 98, 99, 104, 107, 108, 108, 108, 109, 113, 122, 127, 131, 134, 141, 142, 146, 161, 165, 172, 173, 189, 192, 232, 236, 260, 266, 266, 280, 281, 281, 282, 285, 294, 301, 303, 304, 309, 316, 343, 344, 350, 361, 364, 396, 398, 406, 428, 433, 459, 474]}, "(0, ζ, 0)": {"ζ = 0": [0, 0, 0, 44, 45, 46, 47, 59, 68, 68, 73, 73, 75, 80, 83, 85, 89, 95, 101, 104, 107, 110, 110, 114, 114, 118, 123, 133, 134, 146, 152, 156, 161, 166, 173, 174, 182, 184, 213, 241, 253, 264, 268, 277, 282, 284, 285, 291, 292, 298, 303, 308, 312, 319, 336, 340, 341, 342, 386, 387, 396, 402, 426, 438, 449, 474], "ζ = 1/4*": [42, 49, 52, 57, 62, 68, 68, 71, 74, 76, 76, 81, 86, 88, 91, 92, 97, 102, 103, 106, 108, 109, 116, 120, 121, 122, 125, 131, 133, 144, 150, 151, 160, 163, 169, 169, 177, 177, 209, 224, 248, 260, 279, 282, 286, 295, 296, 300, 309, 311, 322, 327, 338, 341, 343, 343, 355, 357, 369, 379, 392, 394, 420, 427, 439, 456], "ζ = 1/2": [27, 27, 65, 65, 72, 72, 75, 75, 84, 84, 92, 92, 95, 95, 103, 103, 104, 104, 111, 111, 112, 112, 116, 116, 122, 122, 130, 130, 136, 136, 142, 142, 159, 159, 170, 170, 172, 172, 202, 202, 256, 256, 268, 268, 274, 274, 312, 312, 325, 325, 329, 329, 346, 346, 360, 360, 368, 368, 388, 388, 398, 398, 427, 427, 432, 432]}, "(0, 0, ζ)": {"ζ = 0": [0, 0, 0, 44, 45, 46, 47, 59, 68, 68, 73, 73, 75, 80, 83, 85, 89, 95, 101, 104, 107, 110, 110, 114, 114, 118, 123, 133, 134, 146, 152, 156, 161, 166, 173, 174, 182, 184, 213, 241, 253, 264, 268, 277, 282, 284, 285, 291, 292, 298, 303, 308, 312, 319, 336, 340, 341, 342, 386, 387, 396, 402, 426, 438, 449, 474], "ζ = 1/4*": [13, 13, 28, 36, 37, 49, 54, 60, 66, 67, 72, 73, 75, 78, 83, 83, 85, 94, 101, 106, 108, 110, 110, 111, 115, 122, 125, 131, 136, 145, 150, 158, 163, 166, 171, 175, 180, 185, 217, 240, 254, 264, 268, 276, 282, 284, 285, 291, 292, 298, 302, 308, 312, 320, 336, 340, 341, 342, 386, 388, 395, 402, 426, 438, 450, 474], "ζ = 1/2": [24, 25, 26, 26, 51, 53, 55, 59, 60, 64, 67, 73, 75, 79, 80, 83, 85, 93, 102, 106, 108, 110, 110, 110, 115, 123, 128, 130, 139, 142, 148, 162, 164, 164, 171, 176, 178, 185, 222, 240, 255, 264, 268, 276, 282, 284, 285, 291, 291, 298, 302, 308, 312, 321, 336, 340, 341, 342, 387, 388, 394, 402, 426, 437, 451, 474]}}, "density_of_states": {"bin_width_cm-1": 25, "percent_of_modes": [0, 3, 11, 12, 13, 9, 8, 2, 2, 1, 5, 6, 6, 5, 5, 5, 2, 3, 1]}, "mean_frequency_cm-1": 203, "mean_frequency_by_element_cm-1": {"Pt": 114, "Si": 310}, "debye_temperature_of_the_mean_frequency_K": 389, "widest_gap_cm-1": 11, "branch_groups": [{"branches": 38, "range_cm-1": [0, 192], "kinetic_energy_percent": {"Pt": 91}}, {"branches": 2, "range_cm-1": [201, 241], "kinetic_energy_percent": {"Si": 91}}, {"branches": 22, "range_cm-1": [248, 406], "kinetic_energy_percent": {"Si": 95}}, {"branches": 4, "range_cm-1": [417, 475], "kinetic_energy_percent": {"Si": 95}}], "zero_point_energy_meV_per_atom": 37.7, "vibrational_free_energy_meV_per_atom": {"50 K": 37, "100 K": 33, "200 K": 15, "298 K": -14, "600 K": -142, "1000 K": -371}, "vibrational_entropy_J_per_K_mol_atoms": {"50 K": 4.0, "100 K": 11.4, "200 K": 23.4, "298 K": 32.0, "600 K": 48.5, "1000 K": 61.0}, "isochoric_heat_capacity_J_per_K_mol_atoms": {"50 K": 7.3, "100 K": 14.0, "200 K": 20.3, "298 K": 22.5, "600 K": 24.3, "1000 K": 24.7}, "isochoric_specific_heat_at_298_K_J_per_g_K": 0.189, "mean_on_site_force_constant_N_per_m": {"Pt": 187, "Si": 172}, "rms_displacement_along_one_axis_at_298_K_Å": {"Pt": 0.074, "Si": 0.081}, "rms_displacement_along_one_axis_at_0_K_Å": {"Pt": 0.031, "Si": 0.048}, "rms_displacement_by_axis_at_298_K_Å": {"Pt": {"a": 0.069, "b": 0.085, "c": 0.066}, "Si": {"a": 0.089, "b": 0.071, "c": 0.081}}}, "ground_state": {"method": "r²SCAN", "program": "dft", "energy_above_hull_meV_per_atom": 0, "magnetic_order": "none"}, "notes_on_the_results": {"notes": ["The zone's boundary is listed only where a wave doubles the cell. The softest mode there has 82% of its kinetic energy on Pt and 18% on Si. Si moves furthest."]}, "run_times": {"this_property": ["r²SCAN single point, 197 runs: from 16 s (22 atoms, 128 k-points) to 3.2 min (44 atoms, 160 k-points) on 16 vCPUs (AMD EPYC), summing to 3.7 h.", "phonopy, phonon spectrum and thermal properties from given force constants (22 atoms): 3 s on 4 vCPUs (AMD EPYC).", "phonopy, phonon density of states from given force constants (22 atoms): 2 s on 4 vCPUs (AMD EPYC).", "phonopy, phonon dispersion from given force constants (22 atoms): 2 s on 4 vCPUs (AMD EPYC).", "Together these used 59 vCPU-hours."]}}